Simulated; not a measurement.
{"formula": "Zr2TiSe6", "space_group": "C2/m", "property": "band gap under pressure", "method": {"name": "r²SCAN+rVV10, from cells of slightly less and more volume with the shape and atoms relaxed, at 0 K", "program": "dft", "known_error": "In our tests of r²SCAN on nine mostly stiff crystals without moments, the gap's dE/d ln V was on average 1.0 eV from the measured one and its dE/dP 7 meV per GPa, though a soft crystal's error per GPa can be many times that."}, "notes": ["Its molecules, chains or layers are only weakly bound to one another, so the modulus, and any slope per GPa, is rough."], "caution": "The crystal's structure or ground state is in some doubt; see the notes after the results.", "structure": {"cell": {"a": 13.891, "b": 3.715, "c": 8.901, "beta": 106.15}, "sites": [["Zr", "4i", 0.3341, 0, 0.6718], ["Ti", "2a", 0, 0, 0], ["Se", "4i", 0.0231, 0, 0.2966], ["Se", "4i", 0.3091, 0, 0.3594], ["Se", "4i", 0.3673, 0, 0.9812]], "relaxed_in": "r²SCAN+rVV10", "starting_structure": "a calculated one from the Alexandria database"}, "values": {"gap_slope_with_pressure_meV_per_GPa": -61.2, "gap_slope_with_log_volume_eV": 1.8, "least_direct_gap_slope_with_log_volume_eV": 1.42, "hydrostatic_bulk_modulus_GPa": 29.4}, "ground_state": {"method": "r²SCAN+rVV10", "program": "dft", "energy_above_hull_meV_per_atom": 16, "band_gap_eV": 0.24, "magnetic_order": "none"}, "notes_on_the_results": {"notes": ["With 1% less and more volume (steps of 0.01 in ln V), and the shape and atoms relaxed, the pressure changes by +0.31 and −0.27 GPa, which is a bulk modulus of 29.4 GPa. Each 1% of volume changes a by 0.58%, b by 0.16% and c by 0.40%, and the angles too.", "The r²SCAN+rVV10 gap changes by −18 meV when squeezed and by +18 meV when stretched, so dE/d ln V is 1.80 eV and dE/dP is −61.2 meV per GPa.", "The least direct gap changes by −14 meV when squeezed and by +14 meV when stretched, so its dE/d ln V is 1.42 eV and its dE/dP is −48.3 meV per GPa.", "The remaining notes are on the crystal's structure and ground state.", "In r²SCAN+rVV10, a gap as narrow as this crystal's is often half the real one, or less."]}, "run_times": {"this_property": ["r²SCAN+rVV10 relaxation in a fixed cell, 9 runs (9 atoms, 200 k-points): from 11 s (1 step) to 30 s (5 steps) on 16 vCPUs (AMD EPYC), summing to 2.5 min.", "r²SCAN+rVV10 single point with band energies, 3 runs (9 atoms, 120 k-points, bands at 139 k-points): 10 to 13 s each on 16 vCPUs (AMD EPYC), summing to 33 s.", "Together these used 49 vCPU-minutes."]}}